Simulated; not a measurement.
{"formula": "ZnTiN2", "space_group": "Pna2_1", "property": "Seebeck coefficient against doping and temperature", "of": {"carriers": "holes"}, "method": {"name": "Boltzmann equation at a constant relaxation time, on r²SCAN's bands with spin–orbit coupling", "program": "The DFT code and BoltzTraP2 26.3.1", "known_error": "In our only tests with gaps over 1 eV in r²SCAN, on three oxides and TiCoSb, whose gaps reach 2.2 eV, it fell short of all 14 measured coefficients, typically by a third."}, "notes": ["BoltzTraP2 interpolated the bands from 303 k-points that symmetry leaves distinct, and misses further points near the edges by about 2 meV.", "Each mass is that of one parabolic band with as many holes and the same conductivity or Seebeck coefficient.", "The values without an axis are for grains of all orientations side by side.", "While one sign of carrier conducts, the coefficient depends on how the relaxation time changes with energy, and not on its length. The second set of values has scattering in proportion to the density of states, which in doped crystals missed measurements by more, nearly always falling short, and sometimes had the wrong sign.", "Doping only moves the Fermi level in the static crystal's bands, which is crude at 10²¹ per cm³. Phonon drag and polarons are left out, and whether the crystal can be so doped or so heated isn't calculated.", "The remaining notes are on the crystal's structure and ground state.", "The gap in r²SCAN is typically 20 to 30% too narrow, by our tests."], "caution": "Some of these results are doubtful; see the notes after them.", "values": {"net_doping_per_cm3": [1e+18, 1e+19, 1e+20, 1e+21], "seebeck_coefficient_microvolt_per_K": {"300 K": [698, 499, 303, 120], "600 K": [779, 581, 383, 193], "900 K": [830, 631, 433, 240]}, "seebeck_coefficient_with_scattering_by_density_of_states_microvolt_per_K": {"300 K": [656, 458, 264, 86], "600 K": [733, 535, 337, 146], "900 K": [782, 584, 386, 193]}, "seebeck_coefficient_by_axis_microvolt_per_K": {"a": {"300 K": [695, 496, 300, 116], "600 K": [768, 570, 372, 180], "900 K": [819, 621, 423, 230]}, "b": {"300 K": [699, 501, 302, 106], "600 K": [756, 558, 360, 163], "900 K": [804, 606, 408, 214]}, "c": {"300 K": [697, 499, 303, 124], "600 K": [785, 587, 390, 200], "900 K": [835, 637, 439, 245]}}, "conductivity_over_relaxation_time_1e18_per_ohm_m_s": {"300 K": [0.016, 0.16, 1.6, 15], "600 K": [0.013, 0.13, 1.3, 12], "900 K": [0.011, 0.11, 1.1, 11]}, "conductivity_over_relaxation_time_by_axis_1e18_per_ohm_m_s": {"a": {"300 K": [0.0032, 0.032, 0.32, 2.9], "600 K": [0.0026, 0.026, 0.25, 2.3], "900 K": [0.0021, 0.021, 0.21, 1.9]}, "b": {"300 K": [0.0089, 0.089, 0.89, 8.2], "600 K": [0.0068, 0.068, 0.67, 6.0], "900 K": [0.0052, 0.052, 0.51, 4.7]}, "c": {"300 K": [0.036, 0.36, 3.5, 33], "600 K": [0.031, 0.31, 3.1, 29], "900 K": [0.027, 0.27, 2.7, 26]}}, "fermi_level_below_the_valence_band_top_eV": {"300 K": [-0.15, -0.09, -0.03, 0.06], "600 K": [-0.35, -0.23, -0.11, 0.02], "900 K": [-0.58, -0.4, -0.22, -0.03]}, "conductivity_mass_in_electron_masses": {"300 K": [1.8, 1.8, 1.8, 1.9], "600 K": [2.1, 2.1, 2.1, 2.3], "900 K": [2.5, 2.5, 2.5, 2.6]}, "seebeck_mass_in_electron_masses": {"300 K": [4.9, 4.9, 4.8, 4.5], "600 K": [4.6, 4.6, 4.6, 4.5], "900 K": [4.5, 4.5, 4.5, 4.5]}, "highest_power_factor_over_relaxation_time_1e10_W_per_m_K2_s": {"300 K": 22, "600 K": 46, "900 K": 62}, "doping_at_that_power_factor_per_cm3": {"300 K": 6e+20, "600 K": 1e+21, "900 K": 1e+21}, "seebeck_coefficient_at_that_power_factor_microvolt_per_K": {"300 K": 159, "600 K": 193, "900 K": 240}, "gap_of_these_bands_eV": 2.68}, "structure": {"cell": {"a": 5.653, "b": 6.525, "c": 5.189}, "sites": [["Zn", "4a", 0.0867, 0.124, 0], ["Ti", "4a", 0.0835, 0.6258, 0.0008], ["N", "4a", 0.0709, 0.6147, 0.6301], ["N", "4a", 0.0896, 0.1349, 0.6058]], "relaxed_in": "r²SCAN", "starting_structure": "a calculated one from the Materials Project"}, "ground_state": {"method": "r²SCAN", "program": "dft", "energy_above_hull_meV_per_atom": 0, "magnetic_order": "none"}, "notes_on_the_results": {"notes": ["The bands have a gap of 2.68 eV, against a gap of 2.69 eV without spin–orbit coupling.", "Within 0.3 eV of their top, the valence bands have maxima at a point near k = (0.17, 0.48, 0.44) (2 valleys, in one spin–orbit branch), at the zone-boundary point k = (0, 0.5, 0.5) (one valley, shared by 3 bands of one spin, 0.01 eV lower), at a point near k = (0.24, 0.48, 0.46) (2 valleys, 0.22 eV lower), at the zone-boundary point k = (0, 0.5, 0.5) (one valley, 0.23 eV lower) and further off at other points. Here k is in the reciprocal axes of the conventional cell. Valleys with a barrier of under 15 meV between them count as one. Where the coupling parts the spins, a valley that is named for a point may lie beside it.", "The highest power factor is sought among the dopings of 10¹⁷ to 10²¹ per cm³ that give the coefficient the carriers' own sign, and leave the Fermi level within 0.5 eV of the gap. At 600 and 900 K it is still rising at one of those limits.", "The remaining notes are on the crystal's structure and ground state.", "Only estimates put some other structures of this formula higher, so one may still be lower. They rest partly on a stored DFT result in the DFT code's r²SCAN, and partly on a structure that a learned potential relaxed, and DFT didn't."]}, "run_times": {"this_property": ["r²SCAN+SOC single point with band energies, 3 runs (16 atoms, 48 k-points): from 25 s (bands at 45 k-points) to 61 s (bands at 182 k-points) on 16 vCPUs (AMD EPYC), summing to 2.1 min.", "BoltzTraP2, band interpolation and Boltzmann transport (16 atoms, 34 bands, 303 irreducible k-points): 9 s on 4 vCPUs (AMD EPYC).", "BoltzTraP2, band interpolation and search for valleys (16 atoms, 34 bands, 303 irreducible k-points): 3 s on 4 vCPUs (AMD EPYC).", "Together these used 35 vCPU-minutes."]}}